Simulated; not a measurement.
{"material": "amorphous Ga₂O₃ on InGaAs₂", "family": "amorphous insulators on silicon, germanium and other cubic channels", "design": {"channel": "InGaAs2", "host": "Ga", "guest": null, "share": 0.2, "nitrogen": 0}, "what": "one periodic stack of amorphous Ga₂O₃ and InGaAs₂(001), with two interfaces", "formula": "Ga92In24As40O114", "method": "A stack is periodic, with two abrupt interfaces on InGaAs₂(001), and has no native oxide, interlayer, hydrogen or fixed charge. Both of the channel's faces end in Ga and In. The insulator has just enough extra anions to take the electrons of the faces' cut bonds. The channel is an unstrained, ordered cell of eight atoms, and not a random alloy. The insulator was melted and quenched between the faces by the learned potential PET-MAD, with every mass set to 25 u, under restraints that keep the channel whole, its back bonds free of anions, the anions apart and the film unpolarised. Then r²SCAN relaxed it for up to about eight steps at one k-point, with the channel's inner planes held, and lined up the two sides by the potentials at their atoms. The insulator's edges are medians over 6 cells of the glass alone, which PET-MAD quenched and r²SCAN relaxed. They are from PBE0 with 1/ε∞ of exact exchange, in one snapshot of PET-MAD's zero-point and 300 K vibrations. The channel's edges are HSE06's at r²SCAN's lattice, with the valence edge raised as spin–orbit coupling raises r²SCAN's. The code is our DFT code, but for the channel's lattice and spin–orbit shift and the glass's ε∞, which are VASP's.", "check_against_measurements": {"summary": "This method failed its check, against internal photoemission from one group on 12 channels and photoemission from seven groups on silicon. Between channels, a change in the insulator's conduction edge over the channel's valence edge was 0.68 eV off (root mean square), where 0.5 was allowed and predicting no change gives 0.70. A change of insulator was 0.69 eV off for electrons, against 0.64, and 0.87 for holes, against 0.92. Without silica, both were about twice as far off as predicting no change. Against internal photoemission, the conduction edges of insulators other than silica lay 0.5 eV too low on silicon, on average, and 0.5 eV too high on germanium. Barriers for holes were 0.7 eV too high on average, and Al₂O₃'s and HfO₂'s on silicon 0.9 to 2.3 eV too high. Nine of the alloy channels weren't compared, SiGe among them. The channel's gap, which the barrier for electrons subtracts, is unchecked, as are the density, the permittivity and the bonds.", "properties": {}}, "caveats": ["The potential feels no long-range field, and it sets where the ions near the interface end up, and so the interface's dipole. Melting eight pairs again in r²SCAN moved their mean barriers by up to 0.7 eV, and the standard errors leave that out.", "A stack has a gap if r²SCAN gives it over 0.3 eV at its one k-point. The others are averaged in, and the mean is unsound if they are the majority.", "By our own rule, a cell is partly crystallised if its cations' strongest Bragg peak is over half a perfect crystal's. Glassy ones have 0.15 to 0.4 of it, and some lie between.", "The hybrid's gaps of these glasses can miss those of real films by about 2 eV either way. Silica's is 9.9 eV against a measured 8.9 (Afanas'ev and Stesmans, 2000)."], "this_stack": {"electron_barrier_ev": 0.331, "hole_barrier_ev": 3.834, "r2scan_gap_at_one_k_point_ev": 0.646}, "mean_of_all_stacks": {"electron_barrier_ev": 0.755, "hole_barrier_ev": 3.411, "percent_with_a_gap": 100.0}, "partly_crystallised": false, "strongest_bragg_peak_of_the_cations": 0.172, "mean_atom_of_the_channel_faces": {"bonds_to_insulator_anions": 2.438, "bonds_to_insulator_cations": 0.375, "bonds_along_the_face": 0.0, "share_with_under_four_bonds": 0.0}, "largest_force_left_ev_angstrom": 0.085, "quench_ps": 14.4, "structure_from_learned_potential": {"lattice_angstrom": [[11.782, 0.0, 0.0], [0.0, 11.782, 0.0], [0.0, 0.0, 32.93]], "sites_fractional": [["Ga", 0.0162, 0.0044, 0.4351], ["In", 0.2616, 0.2387, 0.4476], ["Ga", 0.0175, 0.505, 0.4415], ["In", 0.2527, 0.7508, 0.4653], ["Ga", 0.4519, 0.0226, 0.4628], ["In", 0.7851, 0.2933, 0.4444], ["Ga", 0.4844, 0.5115, 0.4509], ["In", 0.7874, 0.7835, 0.4445], ["As", 0.1253, 0.3685, 0.4011], ["As", 0.3941, 0.1246, 0.3999], ["As", 0.1294, 0.861, 0.401], ["As", 0.3782, 0.6416, 0.4068], ["As", 0.6137, 0.3868, 0.4063], ["As", 0.8865, 0.1354, 0.4007], ["As", 0.6117, 0.8802, 0.4083], ["As", 0.8947, 0.6315, 0.4013], ["Ga", 0.005, 0.2548, 0.3562], ["In", 0.2522, 0.999, 0.358], ["Ga", 0.0063, 0.7546, 0.356], ["In", 0.2551, 0.507, 0.3598], ["Ga", 0.5076, 0.2559, 0.3584], ["In", 0.7442, 0.9976, 0.3598], ["Ga", 0.5073, 0.7544, 0.3608], ["In", 0.7511, 0.5054, 0.3589], ["As", 0.1151, 0.125, 0.313], ["As", 0.385, 0.375, 0.313], ["As", 0.1151, 0.625, 0.313], ["As", 0.385, 0.875, 0.313], ["As", 0.6151, 0.125, 0.313], ["As", 0.885, 0.375, 0.313], ["As", 0.6151, 0.625, 0.313], ["As", 0.885, 0.875, 0.313], ["Ga", 0.0, 0.0, 0.2683], ["In", 0.25, 0.25, 0.2683], ["Ga", 0.0, 0.5, 0.2683], ["In", 0.25, 0.75, 0.2683], ["Ga", 0.5, 0.0, 0.2683], ["In", 0.75, 0.25, 0.2683], ["Ga", 0.5, 0.5, 0.2683], ["In", 0.75, 0.75, 0.2683], ["As", 0.1151, 0.375, 0.2236], ["As", 0.385, 0.125, 0.2236], ["As", 0.1151, 0.875, 0.2236], ["As", 0.385, 0.625, 0.2236], ["As", 0.6151, 0.375, 0.2236], ["As", 0.885, 0.125, 0.2236], ["As", 0.6151, 0.875, 0.2236], ["As", 0.885, 0.625, 0.2236], ["Ga", 0.0, 0.25, 0.1789], ["In", 0.25, 0.0, 0.1789], ["Ga", 0.0, 0.75, 0.1789], ["In", 0.25, 0.5, 0.1789], ["Ga", 0.5, 0.25, 0.1789], ["In", 0.75, 0.0, 0.1789], ["Ga", 0.5, 0.75, 0.1789], ["In", 0.75, 0.5, 0.1789], ["As", 0.1151, 0.125, 0.1342], ["As", 0.385, 0.375, 0.1342], ["As", 0.1151, 0.625, 0.1342], ["As", 0.385, 0.875, 0.1342], ["As", 0.6151, 0.125, 0.1342], ["As", 0.885, 0.375, 0.1342], ["As", 0.6151, 0.625, 0.1342], ["As", 0.885, 0.875, 0.1342], ["Ga", 0.0064, 0.9925, 0.0865], ["In", 0.2548, 0.2489, 0.0907], ["Ga", 0.0029, 0.4985, 0.0897], ["In", 0.2534, 0.7459, 0.0858], ["Ga", 0.5084, 0.9928, 0.0919], ["In", 0.7616, 0.2436, 0.0871], ["Ga", 0.5004, 0.4983, 0.0899], ["In", 0.763, 0.7414, 0.0858], ["As", 0.1136, 0.367, 0.0484], ["As", 0.392, 0.1169, 0.0512], ["As", 0.1141, 0.8648, 0.0366], ["As", 0.3738, 0.5972, 0.0434], ["As", 0.6273, 0.3782, 0.0447], ["As", 0.905, 0.1227, 0.0384], ["As", 0.6247, 0.8775, 0.0445], ["As", 0.9089, 0.6198, 0.0393], ["Ga", 0.038, 0.2369, 0.9896], ["In", 0.2417, 0.0181, 0.0036], ["Ga", 0.0385, 0.7123, 0.9762], ["In", 0.196, 0.4683, 0.9855], ["Ga", 0.5295, 0.2232, 0.0111], ["In", 0.7549, 0.012, 0.9962], ["Ga", 0.5148, 0.7199, 0.0147], ["In", 0.756, 0.5082, 0.9964], ["O", 0.6565, 0.2278, 0.8939], ["O", 0.1818, 0.0923, 0.7302], ["Ga", 0.0306, 0.3876, 0.5914], ["O", 0.0886, 0.7462, 0.7486], ["Ga", 0.3181, 0.0682, 0.7606], ["Ga", 0.9105, 0.0686, 0.9024], ["O", 0.2207, 0.3336, 0.7052], ["O", 0.0378, 0.2451, 0.6694], ["Ga", 0.8986, 0.2111, 0.6377], ["O", 0.9628, 0.1884, 0.9367], ["Ga", 0.8746, 0.388, 0.5244], ["O", 0.4753, 0.5252, 0.6611], ["O", 0.9037, 0.8026, 0.7887], ["Ga", 0.4746, 0.4521, 0.6088], ["O", 0.3641, 0.1588, 0.8937], ["O", 0.1245, 0.6829, 0.5694], ["O", 0.3367, 0.5931, 0.9023], ["Ga", 0.3931, 0.2108, 0.8432], ["Ga", 0.6486, 0.2147, 0.6242], ["Ga", 0.0306, 0.0705, 0.7477], ["Ga", 0.9819, 0.8444, 0.5108], ["Ga", 0.7771, 0.2201, 0.7279], ["O", 0.2784, 0.1409, 0.6482], ["O", 0.0579, 0.024, 0.8873], ["O", 0.9125, 0.6341, 0.9469], ["Ga", 0.7536, 0.5933, 0.8329], ["Ga", 0.3832, 0.766, 0.6447], ["O", 0.0195, 0.4844, 0.7262], ["Ga", 0.6913, 0.1422, 0.842], ["O", 0.5285, 0.7117, 0.6293], ["O", 0.0475, 0.57, 0.8022], ["O", 0.1287, 0.0896, 0.4636], ["O", 0.4585, 0.739, 0.9593], ["O", 0.254, 0.9776, 0.8644], ["Ga", 0.3431, 0.4532, 0.6848], ["Ga", 0.5818, 0.8443, 0.607], ["Ga", 0.0432, 0.2998, 0.909], ["Ga", 0.517, 0.4404, 0.8313], ["Ga", 0.6562, 0.8982, 0.5177], ["O", 0.7415, 0.5756, 0.6511], ["O", 0.5825, 0.0123, 0.4927], ["Ga", 0.4032, 0.0599, 0.6286], ["Ga", 0.9523, 0.8198, 0.7325], ["Ga", 0.3042, 0.4052, 0.5189], ["O", 0.7209, 0.9081, 0.6249], ["O", 0.0096, 0.4358, 0.8815], ["Ga", 0.2861, 0.8584, 0.8291], ["O", 0.7935, 0.3826, 0.7304], ["O", 0.9773, 0.9597, 0.7164], ["Ga", 0.5372, 0.2423, 0.7731], ["Ga", 0.08, 0.0033, 0.5899], ["O", 0.7503, 0.1891, 0.7913], ["Ga", 0.8207, 0.6618, 0.545], ["Ga", 0.1524, 0.6071, 0.6493], ["O", 0.7794, 0.4389, 0.9342], ["O", 0.8734, 0.7168, 0.5962], ["Ga", 0.438, 0.5944, 0.7597], ["O", 0.9259, 0.1878, 0.7444], ["O", 0.3785, 0.1425, 0.4935], ["O", 0.3348, 0.9224, 0.4756], ["O", 0.9571, 0.0697, 0.6174], ["O", 0.2766, 0.9068, 0.7748], ["O", 0.5896, 0.3861, 0.7843], ["Ga", 0.8668, 0.6741, 0.6502], ["O", 0.6685, 0.4797, 0.855], ["Ga", 0.7898, 0.8568, 0.8255], ["Ga", 0.7178, 0.1581, 0.5404], ["O", 0.4243, 0.823, 0.8507], ["O", 0.4534, 0.0037, 0.7285], ["O", 0.5623, 0.5974, 0.4883], ["Ga", 0.8732, 0.7523, 0.9083], ["O", 0.4415, 0.9092, 0.6271], ["O", 0.489, 0.3737, 0.8819], ["Ga", 0.3099, 0.7053, 0.9378], ["O", 0.853, 0.1462, 0.8581], ["O", 0.1223, 0.589, 0.4724], ["O", 0.3582, 0.1209, 0.5807], ["O", 0.0182, 0.8125, 0.9311], ["Ga", 0.4965, 0.6668, 0.5303], ["Ga", 0.1033, 0.219, 0.5351], ["O", 0.136, 0.8533, 0.503], ["O", 0.6218, 0.3745, 0.6152], ["O", 0.4435, 0.5638, 0.5707], ["O", 0.9604, 0.9034, 0.5648], ["O", 0.0252, 0.6959, 0.6522], ["Ga", 0.2458, 0.7793, 0.7422], ["O", 0.9131, 0.9132, 0.4673], ["O", 0.7021, 0.0036, 0.7136], ["O", 0.4731, 0.2518, 0.9588], ["O", 0.7679, 0.5136, 0.5563], ["O", 0.6151, 0.2181, 0.7262], ["O", 0.1791, 0.4084, 0.7855], ["O", 0.3906, 0.4535, 0.7387], ["O", 0.7762, 0.161, 0.5952], ["Ga", 0.1242, 0.8813, 0.8955], ["Ga", 0.5731, 0.0844, 0.7035], ["O", 0.1382, 0.7962, 0.8428], ["Ga", 0.0385, 0.7251, 0.8072], ["Ga", 0.5672, 0.1476, 0.9306], ["Ga", 0.9054, 0.1922, 0.8052], ["O", 0.3871, 0.3475, 0.8158], ["Ga", 0.445, 0.1876, 0.5402], ["O", 0.2792, 0.6443, 0.7684], ["Ga", 0.2935, 0.2585, 0.6033], ["Ga", 0.9083, 0.4447, 0.7638], ["O", 0.1372, 0.8876, 0.6178], ["O", 0.6811, 0.736, 0.8251], ["O", 0.749, 0.7721, 0.5089], ["O", 0.6875, 0.9721, 0.8436], ["Ga", 0.0783, 0.4017, 0.83], ["Ga", 0.1474, 0.103, 0.8452], ["O", 0.2631, 0.8492, 0.924], ["Ga", 0.0348, 0.7787, 0.5995], ["O", 0.7573, 0.2779, 0.5084], ["O", 0.872, 0.8686, 0.8718], ["Ga", 0.7295, 0.8828, 0.6831], ["O", 0.5347, 0.1622, 0.8216], ["O", 0.7863, 0.0012, 0.9316], ["O", 0.1234, 0.2599, 0.8621], ["O", 0.1435, 0.0691, 0.5448], ["O", 0.278, 0.1361, 0.8112], ["Ga", 0.3686, 0.9831, 0.9069], ["O", 0.2179, 0.506, 0.5464], ["O", 0.6028, 0.7926, 0.6941], ["O", 0.5874, 0.5808, 0.7295], ["O", 0.9608, 0.2674, 0.5473], ["O", 0.3891, 0.33, 0.5592], ["Ga", 0.3083, 0.3385, 0.7659], ["O", 0.8869, 0.3683, 0.6192], ["O", 0.0348, 0.089, 0.8039], ["O", 0.7954, 0.5484, 0.7814], ["O", 0.6497, 0.654, 0.9922], ["O", 0.3917, 0.211, 0.7485], ["Ga", 0.5929, 0.669, 0.9397], ["Ga", 0.0785, 0.3924, 0.6862], ["Ga", 0.4095, 0.4662, 0.9176], ["O", 0.5596, 0.5157, 0.933], ["O", 0.5658, 0.8078, 0.553], ["O", 0.9469, 0.3483, 0.8055], ["O", 0.3449, 0.7121, 0.5227], ["Ga", 0.1826, 0.1876, 0.6867], ["O", 0.0525, 0.376, 0.9587], ["Ga", 0.5226, 0.7396, 0.8213], ["Ga", 0.4854, 0.8511, 0.7246], ["Ga", 0.2847, 0.6351, 0.567], ["O", 0.3821, 0.4061, 0.4716], ["O", 0.1844, 0.1783, 0.9778], ["Ga", 0.0789, 0.5894, 0.5263], ["O", 0.2813, 0.6668, 0.6237], ["O", 0.901, 0.4216, 0.47], ["O", 0.8416, 0.7744, 0.6936], ["O", 0.6349, 0.1333, 0.9825], ["O", 0.095, 0.4654, 0.6363], ["Ga", 0.1518, 0.5473, 0.756], ["O", 0.8663, 0.6262, 0.8697], ["Ga", 0.2092, 0.9939, 0.498], ["O", 0.4758, 0.7573, 0.7676], ["O", 0.5371, 0.9992, 0.9105], ["Ga", 0.6791, 0.4726, 0.7513], ["O", 0.7561, 0.0033, 0.5421], ["O", 0.3556, 0.3723, 0.6354], ["Ga", 0.7568, 0.4583, 0.6099], ["Ga", 0.5926, 0.6277, 0.6745], ["O", 0.9496, 0.6897, 0.5148], ["O", 0.1927, 0.3011, 0.5016], ["O", 0.5811, 0.1793, 0.5654], ["O", 0.695, 0.7713, 0.9151], ["Ga", 0.8315, 0.9961, 0.5916], ["Ga", 0.3199, 0.2144, 0.9461], ["Ga", 0.9004, 0.5141, 0.9096], ["O", 0.4848, 0.5856, 0.8141], ["O", 0.3519, 0.0488, 0.9571], ["Ga", 0.677, 0.9251, 0.899], ["O", 0.1804, 0.642, 0.9682], ["O", 0.1462, 0.2774, 0.5875], ["O", 0.5381, 0.1223, 0.6498], ["O", 0.3486, 0.7958, 0.6987], ["O", 0.7687, 0.2077, 0.6693], ["Ga", 0.6469, 0.3959, 0.9031], ["O", 0.985, 0.4839, 0.5506], ["O", 0.2986, 0.3792, 0.9439], ["O", 0.2198, 0.5579, 0.6967]]}, "structure_after_r2scan": {"lattice_angstrom": [[11.782, 0.0, 0.0], [0.0, 11.782, 0.0], [0.0, 0.0, 32.93]], "sites_fractional": [["Ga", 0.9963, 0.0011, 0.4392], ["In", 0.2738, 0.2607, 0.4467], ["Ga", 0.0066, 0.4981, 0.4391], ["In", 0.2324, 0.742, 0.4649], ["Ga", 0.43, 0.0265, 0.465], ["In", 0.7634, 0.2841, 0.4398], ["Ga", 0.4687, 0.5128, 0.4513], ["In", 0.7718, 0.7765, 0.4443], ["As", 0.1213, 0.3669, 0.4002], ["As", 0.3853, 0.1222, 0.4003], ["As", 0.1184, 0.8637, 0.4037], ["As", 0.369, 0.643, 0.4064], ["As", 0.5979, 0.3873, 0.4054], ["As", 0.8788, 0.1315, 0.4], ["As", 0.6037, 0.8778, 0.4077], ["As", 0.8857, 0.6297, 0.4013], ["Ga", 0.0017, 0.2508, 0.3561], ["In", 0.2461, 0.9943, 0.3583], ["Ga", 0.0019, 0.7522, 0.3566], ["In", 0.2521, 0.5047, 0.359], ["Ga", 0.5015, 0.2507, 0.3577], ["In", 0.7402, 0.9917, 0.3593], ["Ga", 0.5038, 0.7522, 0.36], ["In", 0.7459, 0.5013, 0.3587], ["As", 0.1151, 0.125, 0.313], ["As", 0.385, 0.375, 0.313], ["As", 0.1151, 0.625, 0.313], ["As", 0.385, 0.875, 0.313], ["As", 0.6151, 0.125, 0.313], ["As", 0.885, 0.375, 0.313], ["As", 0.6151, 0.625, 0.313], ["As", 0.885, 0.875, 0.313], ["Ga", 0.0, 0.0, 0.2683], ["In", 0.25, 0.25, 0.2683], ["Ga", 0.0, 0.5, 0.2683], ["In", 0.25, 0.75, 0.2683], ["Ga", 0.5, 0.0, 0.2683], ["In", 0.75, 0.25, 0.2683], ["Ga", 0.5, 0.5, 0.2683], ["In", 0.75, 0.75, 0.2683], ["As", 0.1151, 0.375, 0.2236], ["As", 0.385, 0.125, 0.2236], ["As", 0.1151, 0.875, 0.2236], ["As", 0.385, 0.625, 0.2236], ["As", 0.6151, 0.375, 0.2236], ["As", 0.885, 0.125, 0.2236], ["As", 0.6151, 0.875, 0.2236], ["As", 0.885, 0.625, 0.2236], ["Ga", 0.0, 0.25, 0.1789], ["In", 0.25, 0.0, 0.1789], ["Ga", 0.0, 0.75, 0.1789], ["In", 0.25, 0.5, 0.1789], ["Ga", 0.5, 0.25, 0.1789], ["In", 0.75, 0.0, 0.1789], ["Ga", 0.5, 0.75, 0.1789], ["In", 0.75, 0.5, 0.1789], ["As", 0.1151, 0.125, 0.1342], ["As", 0.385, 0.375, 0.1342], ["As", 0.1151, 0.625, 0.1342], ["As", 0.385, 0.875, 0.1342], ["As", 0.6151, 0.125, 0.1342], ["As", 0.885, 0.375, 0.1342], ["As", 0.6151, 0.625, 0.1342], ["As", 0.885, 0.875, 0.1342], ["Ga", 0.0043, 0.9936, 0.0873], ["In", 0.2505, 0.253, 0.0918], ["Ga", 0.9995, 0.5024, 0.0899], ["In", 0.2502, 0.7471, 0.0862], ["Ga", 0.505, 0.9952, 0.0923], ["In", 0.7569, 0.2474, 0.0876], ["Ga", 0.4965, 0.5007, 0.0897], ["In", 0.7566, 0.7467, 0.0866], ["As", 0.1058, 0.3675, 0.0494], ["As", 0.384, 0.1178, 0.0527], ["As", 0.1047, 0.8634, 0.038], ["As", 0.3642, 0.5952, 0.0431], ["As", 0.6216, 0.3805, 0.0445], ["As", 0.8973, 0.1236, 0.0394], ["As", 0.6162, 0.8784, 0.0443], ["As", 0.8988, 0.623, 0.0392], ["Ga", 0.0229, 0.2382, 0.9918], ["In", 0.2296, 0.0202, 0.0072], ["Ga", 0.0175, 0.7101, 0.9782], ["In", 0.1796, 0.4713, 0.9863], ["Ga", 0.5175, 0.2265, 0.0133], ["In", 0.7446, 0.0138, 0.9976], ["Ga", 0.5025, 0.7232, 0.0157], ["In", 0.7446, 0.5136, 0.9957], ["O", 0.6355, 0.225, 0.898], ["O", 0.1549, 0.0941, 0.7315], ["Ga", 0.015, 0.386, 0.5906], ["O", 0.0624, 0.7572, 0.7485], ["Ga", 0.294, 0.0718, 0.7615], ["Ga", 0.8902, 0.0698, 0.904], ["O", 0.1955, 0.3264, 0.7032], ["O", 0.0087, 0.2401, 0.6699], ["Ga", 0.8766, 0.2067, 0.6339], ["O", 0.9455, 0.1864, 0.9377], ["Ga", 0.8819, 0.3429, 0.5148], ["O", 0.448, 0.5163, 0.6615], ["O", 0.875, 0.8056, 0.7877], ["Ga", 0.4465, 0.4439, 0.6086], ["O", 0.3295, 0.1595, 0.8954], ["O", 0.0901, 0.668, 0.5719], ["O", 0.3239, 0.5953, 0.9041], ["Ga", 0.3635, 0.2098, 0.8452], ["Ga", 0.6245, 0.2111, 0.6206], ["Ga", 0.0021, 0.0749, 0.749], ["Ga", 0.9596, 0.8339, 0.5121], ["Ga", 0.7545, 0.23, 0.7207], ["O", 0.2442, 0.129, 0.6457], ["O", 0.0335, 0.0191, 0.8872], ["O", 0.8915, 0.6282, 0.9465], ["Ga", 0.7255, 0.5929, 0.8342], ["Ga", 0.3532, 0.766, 0.6453], ["O", 0.9941, 0.4777, 0.7259], ["Ga", 0.6633, 0.1373, 0.8496], ["O", 0.4988, 0.7092, 0.6311], ["O", 0.0134, 0.5726, 0.7974], ["O", 0.0932, 0.0785, 0.4763], ["O", 0.4405, 0.7425, 0.9602], ["O", 0.2309, 0.9792, 0.8635], ["Ga", 0.3165, 0.443, 0.6857], ["Ga", 0.5542, 0.8393, 0.6075], ["Ga", 0.0232, 0.3, 0.9108], ["Ga", 0.49, 0.4387, 0.8335], ["Ga", 0.6309, 0.8909, 0.5177], ["O", 0.7154, 0.5717, 0.654], ["O", 0.5614, 0.0066, 0.4932], ["Ga", 0.378, 0.0585, 0.6287], ["Ga", 0.9251, 0.8263, 0.7324], ["Ga", 0.2779, 0.403, 0.5203], ["O", 0.6923, 0.9053, 0.6249], ["O", 0.99, 0.4324, 0.8809], ["Ga", 0.2605, 0.8578, 0.8298], ["O", 0.7675, 0.3864, 0.7318], ["O", 0.9509, 0.9662, 0.7165], ["Ga", 0.5461, 0.2288, 0.7796], ["Ga", 0.0598, 0.9962, 0.5932], ["O", 0.7044, 0.1965, 0.7992], ["Ga", 0.7876, 0.6664, 0.5475], ["Ga", 0.1255, 0.6037, 0.6504], ["O", 0.7606, 0.4354, 0.9337], ["O", 0.8463, 0.723, 0.5988], ["Ga", 0.4087, 0.5926, 0.7607], ["O", 0.8819, 0.1801, 0.7473], ["O", 0.3785, 0.1589, 0.4922], ["O", 0.315, 0.9242, 0.479], ["O", 0.934, 0.0604, 0.6192], ["O", 0.2538, 0.9089, 0.7756], ["O", 0.557, 0.3844, 0.7853], ["Ga", 0.8379, 0.6722, 0.652], ["O", 0.6431, 0.4767, 0.8555], ["Ga", 0.7663, 0.8534, 0.8275], ["Ga", 0.7042, 0.149, 0.5383], ["O", 0.3985, 0.8212, 0.8507], ["O", 0.4273, 0.0026, 0.7272], ["O", 0.5402, 0.595, 0.4905], ["Ga", 0.8514, 0.7484, 0.9091], ["O", 0.4128, 0.9069, 0.6261], ["O", 0.4697, 0.3716, 0.8845], ["Ga", 0.2913, 0.7077, 0.9391], ["O", 0.8284, 0.1435, 0.8595], ["O", 0.1004, 0.5833, 0.4739], ["O", 0.3467, 0.1275, 0.5811], ["O", 0.9936, 0.8109, 0.9334], ["Ga", 0.4703, 0.66, 0.5325], ["Ga", 0.0883, 0.1867, 0.5258], ["O", 0.1143, 0.8351, 0.5054], ["O", 0.5965, 0.3707, 0.6153], ["O", 0.4127, 0.5614, 0.5727], ["O", 0.9411, 0.9007, 0.5649], ["O", 0.9959, 0.6868, 0.6542], ["Ga", 0.2189, 0.7821, 0.7431], ["O", 0.8947, 0.9025, 0.4679], ["O", 0.6746, 0.0042, 0.7121], ["O", 0.4535, 0.2499, 0.9613], ["O", 0.7203, 0.5373, 0.5635], ["O", 0.5965, 0.2161, 0.727], ["O", 0.154, 0.4025, 0.7857], ["O", 0.3593, 0.4516, 0.7403], ["O", 0.7576, 0.1528, 0.5939], ["Ga", 0.0961, 0.8755, 0.896], ["Ga", 0.546, 0.086, 0.7034], ["O", 0.1124, 0.7943, 0.8423], ["Ga", 0.0102, 0.7277, 0.806], ["Ga", 0.5465, 0.1444, 0.9348], ["Ga", 0.8664, 0.1938, 0.8063], ["O", 0.3541, 0.3524, 0.822], ["Ga", 0.4319, 0.1967, 0.541], ["O", 0.25, 0.6438, 0.7679], ["Ga", 0.2631, 0.2539, 0.6019], ["Ga", 0.8846, 0.4544, 0.7659], ["O", 0.1108, 0.8757, 0.6205], ["O", 0.6544, 0.7355, 0.826], ["O", 0.7248, 0.7687, 0.5083], ["O", 0.6676, 0.9685, 0.8474], ["Ga", 0.0551, 0.3838, 0.8302], ["Ga", 0.1202, 0.0997, 0.8454], ["O", 0.2387, 0.8478, 0.9225], ["Ga", 0.0065, 0.7717, 0.6012], ["O", 0.7399, 0.2669, 0.5047], ["O", 0.8635, 0.8555, 0.8696], ["Ga", 0.7005, 0.8811, 0.683], ["O", 0.5042, 0.1552, 0.8271], ["O", 0.7687, 0.9961, 0.9321], ["O", 0.098, 0.2541, 0.8632], ["O", 0.1443, 0.0539, 0.5517], ["O", 0.2477, 0.1407, 0.8114], ["Ga", 0.3395, 0.9863, 0.9077], ["O", 0.1872, 0.4981, 0.5484], ["O", 0.5767, 0.7892, 0.6953], ["O", 0.556, 0.5765, 0.73], ["O", 0.9415, 0.2156, 0.5365], ["O", 0.3698, 0.3351, 0.5601], ["Ga", 0.2932, 0.3342, 0.7705], ["O", 0.865, 0.3613, 0.6136], ["O", 0.0049, 0.0959, 0.8045], ["O", 0.7646, 0.5494, 0.7823], ["O", 0.6357, 0.6567, 0.9917], ["O", 0.3775, 0.2084, 0.753], ["Ga", 0.5718, 0.6687, 0.9405], ["Ga", 0.0543, 0.3874, 0.686], ["Ga", 0.3911, 0.4658, 0.92], ["O", 0.5413, 0.5152, 0.9347], ["O", 0.5408, 0.8013, 0.5537], ["O", 0.9194, 0.3466, 0.8051], ["O", 0.3179, 0.7041, 0.5234], ["Ga", 0.1554, 0.1811, 0.6858], ["O", 0.0357, 0.3755, 0.9598], ["Ga", 0.496, 0.7374, 0.8217], ["Ga", 0.4589, 0.8495, 0.7251], ["Ga", 0.2542, 0.6299, 0.568], ["O", 0.3597, 0.4122, 0.4728], ["O", 0.1677, 0.1774, 0.98], ["Ga", 0.0471, 0.5793, 0.5266], ["O", 0.252, 0.6658, 0.6245], ["O", 0.8923, 0.4015, 0.4634], ["O", 0.8162, 0.7777, 0.6939], ["O", 0.6205, 0.1325, 0.9847], ["O", 0.0702, 0.4615, 0.636], ["Ga", 0.1274, 0.5407, 0.7558], ["O", 0.8414, 0.6218, 0.8695], ["Ga", 0.1863, 0.974, 0.5037], ["O", 0.4483, 0.7553, 0.768], ["O", 0.5138, 0.0011, 0.9115], ["Ga", 0.6493, 0.471, 0.7531], ["O", 0.7325, 0.9931, 0.5426], ["O", 0.3274, 0.3633, 0.6356], ["Ga", 0.7304, 0.4572, 0.6101], ["Ga", 0.564, 0.6209, 0.6749], ["O", 0.9205, 0.6809, 0.5176], ["O", 0.1794, 0.2914, 0.5009], ["O", 0.5691, 0.1816, 0.5642], ["O", 0.6753, 0.77, 0.9151], ["Ga", 0.81, 0.9876, 0.5916], ["Ga", 0.3001, 0.2148, 0.9486], ["Ga", 0.8797, 0.5108, 0.9084], ["O", 0.4592, 0.5834, 0.8146], ["O", 0.3337, 0.0461, 0.9586], ["Ga", 0.6504, 0.9231, 0.9024], ["O", 0.1609, 0.6435, 0.9679], ["O", 0.1176, 0.2693, 0.5836], ["O", 0.5132, 0.1228, 0.6493], ["O", 0.3215, 0.7943, 0.6994], ["O", 0.7453, 0.214, 0.6652], ["Ga", 0.6259, 0.3951, 0.9047], ["O", 0.9584, 0.4556, 0.5448], ["O", 0.2796, 0.3792, 0.945], ["O", 0.1924, 0.5494, 0.697]]}, "definitions": "The barrier for holes is the channel's valence edge less the insulator's, and that for electrons is the insulator's conduction edge less the channel's. By our own rule, the glass's valence edge passes over one filled level for every 20 anions, which in oxides usually puts it 0.2 to 0.7 eV under the highest, and with nitrogen can put it further. Its conduction edge passes over up to as many empty levels that are spread over fewer than ten atoms.", "run_times": ["r²SCAN and HSE06 on the channel's crystal in our DFT code (8 atoms): 279 s on 16 vCPUs (AMD EPYC).", "melt, quench and vibrations of the glass with PET-MAD, 6 runs (125 atoms): 2,142 to 2,286 s each on 4 vCPUs (AMD EPYC).", "r²SCAN relaxation of the glass in our DFT code, 6 runs (125 atoms): 135 to 645 s each on 16 vCPUs (AMD EPYC, Intel Xeon).", "levels of the glass in our DFT code, once with HSE06 and twice with dielectric-dependent PBE0, 6 runs (125 atoms): 434 to 827 s each on 16 vCPUs (AMD EPYC).", "melt and quench of the insulator on the channel with PET-MAD, 10 runs (270 atoms): 715 to 1,886 s each on 16 vCPUs (AMD EPYC, Intel Xeon).", "r²SCAN relaxation of the stack in our DFT code, 10 runs (270 atoms): 262 to 925 s each on 16 vCPUs (AMD EPYC, Intel Xeon)."]}